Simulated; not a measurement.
{"material": "amorphous SiO₂/largely crystalline HfO₂ with an oxide layer of 50% Al and 50% Lu", "family": "dipole layers between amorphous silica and largely crystalline hafnia", "design": {"dopant": "Al", "codopant": "Lu", "share": 50}, "added_cations_1e14_per_cm2": {"Al": 3.63, "Lu": 3.63}, "method": "Learned potentials made this structure. NEP89 quenched the two films, and PET-MAD relaxed them, and then, with every mass set to 25 u, melted the middle of the stack at 5000 K, held it at 3200 K for 4.5 ps, cooled it to 1400 K in 9 ps and then to 100 K, and relaxed it. r²SCAN at 500 eV (PAW, Γ point, dipole correction) then relaxed it for up to 12 steps, towards 0.12 eV/Å. Atoms tagged 0 stayed where the potentials put them, and those tagged 2 moved as one body. The undoped stacks' and crystalline oxides' values were calculated beforehand in the DFT code, with the same PAW files. A threshold shift is the vacuum step of a blank, which is the same stack with a layer of HfO₂, less this stack's.", "check_against_measurements": "This method missed its check: for six elements, differences between mean shifts were 0.32 V off, where 0.25 was allowed and predicting no change gives 0.44. That supports a large change's direction, and not its size. The other quantities are unchecked. Measured with Al alone, in other stacks: +40 mV for each 10¹⁴/cm² (Suarez-Segovia et al., IEEE Electron Device Letters), and +0.12 V for 0.56 nm of its oxide (Zheng et al., IEEE Transactions on Electron Devices, 2022). No measured shift was compared for Lu.", "limits": "There is no silicon channel, gate metal or fixed charge, and the layer was put at the interface by hand. The potentials have no explicit long-range electrostatics. PET-MAD's energies favour large dipoles more than r²SCAN's do, so it probably exaggerates differences between layers. The slab's free faces can set its gap. The melt's height is fixed by an assumed volume for each oxide, which the added thickness mostly repeats.", "note": "This is one small glass. Its step scatters from glass to glass by 0.6 to 1.2 V, depending on the layer, so only the mean of many is a prediction. A state's shares are as the DFT code divides it among the atoms, and another division would give other shares.", "zero_of_the_shifts": "The blank only adds HfO₂ to HfO₂, which should shift nothing, yet its vacuum step lies 0.26 ± 0.05 V from that of the stack with no layer, for an unknown cause. So the zero of these shifts is unsure by about that much, and those from the blank were mostly more negative than the measured ones. This layer's mean shift is negative from the blank and positive from the stack with no layer, so the calculation doesn't show which way it moves a threshold.", "threshold_shift_of_all_cells_V": {"mean": -0.135, "standard_error": 0.084, "cells": 128, "mean_from_the_stack_with_no_layer": 0.13}, "r2SCAN": {"vacuum_step_hafnia_less_silica_eV": -2.716, "slab_gap_eV": 2.993, "highest_filled_state_shares": {"O": 0.92, "Si": 0.03, "Hf": 0.0, "Al": 0.01, "Lu": 0.04}, "lowest_empty_state_shares": {"O": 0.38, "Si": 0.0, "Hf": 0.61, "Al": 0.0, "Lu": 0.0}, "threshold_shift_V": 1.071, "largest_force_left_eV_per_angstrom": 0.056, "dopants": {"Al": {"effective_coordination_number": 4.15, "oxygen_bond_angstrom": 1.793, "share_of_its_oxygens_on_Si": 0.36, "share_of_its_oxygens_on_Hf": 0.5}, "Lu": {"effective_coordination_number": 5.68, "oxygen_bond_angstrom": 2.232, "share_of_its_oxygens_on_Si": 0.48, "share_of_its_oxygens_on_Hf": 0.62}}, "Si_O_Si_bridges": 40, "oxygens_on_one_Si": 16, "O_O_bonds": 0}, "structure_from_the_learned_potentials": {"cell_angstrom": [10.5, 10.5, 29.0], "elements": "O O O O O O Si Si Si O O O Si O Si Si Si Si O O O O O Si O O O Si O O Si O O O Si O O O Si O O Si O O O O O Si Si O Si O O O O O Si O O Si O Si O Si Si Si O O Si O O O O Hf Hf O Hf Hf O O Hf O O O Hf O O O O O O O Hf O Hf O O O O O Hf Hf O O O Hf Hf Hf O Hf O Hf O O O Hf O Hf O O O O O Hf O O O O O Hf O O Hf O Hf O O O Hf O O Hf Hf O O Al O Lu O O O O O O Lu Lu O Al O O O Lu Al Al", "tags": "11001100000011010001100001110101101101101100000100001011100001010101011112222112122221212122212121222122211211112112121221211112221211111111221211111111111111111111", "positions_angstrom": [[0.96, 6.649, 11.362], [3.147, 5.394, 10.803], [2.245, 6.961, 6.099], [9.739, 0.756, 5.312], [1.615, 1.005, 11.185], [5.792, 10.418, 10.753], [4.377, 3.445, 6.88], [8.325, 4.834, 6.66], [2.793, 5.748, 7.027], [3.972, 4.904, 6.248], [1.731, 2.239, 8.95], [9.006, 8.667, 5.64], [3.874, 9.53, 16.247], [4.139, 9.442, 12.619], [6.05, 4.673, 8.888], [9.708, 0.444, 14.145], [5.438, 9.182, 6.716], [8.047, 7.608, 6.437], [8.058, 1.578, 7.083], [3.542, 2.646, 11.212], [3.699, 7.898, 10.562], [2.16, 9.079, 7.849], [0.265, 2.458, 6.889], [9.608, 6.411, 8.671], [4.755, 3.789, 8.44], [6.953, 3.866, 9.953], [3.025, 6.958, 12.896], [0.774, 10.175, 11.446], [3.973, 8.956, 6.041], [9.212, 8.295, 11.775], [6.451, 1.424, 6.96], [10.307, 0.229, 12.685], [5.2, 10.477, 15.96], [10.213, 9.863, 7.519], [9.853, 6.834, 11.617], [9.506, 6.215, 13.096], [1.187, 9.284, 5.442], [5.478, 6.022, 9.597], [5.386, 10.411, 12.303], [9.506, 5.06, 7.773], [9.306, 6.144, 10.217], [2.133, 5.782, 12.01], [5.422, 9.258, 8.359], [1.712, 4.614, 7.499], [3.032, 2.526, 6.766], [6.487, 8.022, 6.31], [5.645, 2.652, 6.248], [3.931, 6.45, 9.826], [9.346, 2.083, 6.222], [3.34, 6.514, 8.339], [2.411, 8.58, 6.313], [6.914, 4.845, 7.507], [8.834, 1.845, 14.384], [8.411, 7.38, 8.046], [0.43, 9.571, 9.962], [6.615, 9.814, 13.163], [2.68, 1.72, 10.209], [0.404, 7.352, 8.442], [8.251, 6.157, 5.723], [1.647, 2.975, 7.521], [6.047, 0.08, 6.157], [3.128, 8.38, 12.009], [5.942, 1.275, 8.493], [7.607, 4.166, 11.402], [10.173, 9.781, 5.898], [5.155, 0.103, 9.278], [8.738, 3.546, 5.739], [3.626, 0.563, 9.514], [0.667, 8.96, 8.463], [9.151, 3.787, 11.586], [1.688, 9.046, 12.151], [5.164, 1.354, 13.069], [10.401, 1.31, 18.206], [2.09, 4.324, 22.156], [9.087, 4.318, 22.162], [0.338, 0.183, 21.864], [0.344, 6.908, 23.257], [7.397, 7.843, 19.642], [5.703, 9.415, 19.938], [7.341, 5.433, 21.877], [8.849, 9.334, 16.502], [7.341, 0.184, 21.871], [5.593, 5.764, 23.688], [0.323, 2.904, 21.673], [3.84, 1.655, 23.257], [9.087, 9.175, 20.071], [2.088, 0.515, 23.674], [3.73, 3.858, 17.916], [5.587, 2.952, 23.641], [1.994, 9.039, 19.683], [2.098, 8.208, 23.62], [3.857, 8.157, 21.668], [0.334, 1.656, 23.256], [8.142, 7.624, 15.657], [3.848, 6.91, 23.256], [0.524, 3.751, 17.768], [9.094, 8.205, 23.634], [6.925, 3.397, 12.735], [2.094, 5.768, 23.68], [2.082, 2.954, 23.623], [5.594, 9.569, 22.152], [0.069, 7.899, 19.564], [9.09, 0.51, 23.682], [3.843, 0.184, 21.862], [5.598, 8.206, 23.632], [9.83, 2.36, 16.448], [6.047, 10.448, 17.926], [5.593, 4.319, 22.165], [4.382, 9.107, 17.793], [3.966, 2.736, 19.564], [2.199, 1.418, 19.399], [4.146, 6.374, 14.737], [5.585, 0.509, 23.68], [10.415, 0.376, 15.647], [4.59, 4.539, 13.556], [7.337, 1.656, 23.264], [8.496, 3.547, 17.152], [9.089, 9.569, 22.155], [2.064, 4.061, 19.955], [9.096, 5.762, 23.686], [3.848, 2.905, 21.676], [8.991, 6.622, 19.777], [3.845, 5.432, 21.872], [1.427, 10.471, 18.166], [3.34, 6.517, 18.549], [5.392, 4.062, 20.044], [5.629, 6.882, 19.72], [9.081, 2.953, 23.64], [7.336, 2.902, 21.679], [2.092, 9.574, 22.148], [7.676, 0.557, 16.682], [0.34, 5.43, 21.871], [4.037, 8.111, 19.551], [5.245, 1.479, 18.758], [0.552, 2.751, 19.609], [9.374, 3.941, 19.937], [10.479, 9.004, 17.789], [5.909, 6.814, 13.93], [2.148, 5.111, 17.732], [7.473, 5.961, 17.783], [0.338, 8.155, 21.671], [7.346, 6.91, 23.263], [9.24, 5.051, 18.331], [7.347, 8.154, 21.674], [2.916, 2.555, 14.224], [1.925, 3.885, 14.567], [0.481, 6.286, 18.276], [6.768, 0.902, 14.57], [7.526, 4.962, 14.795], [8.63, 9.746, 14.455], [2.56, 10.404, 16.598], [0.274, 3.498, 15.106], [3.635, 8.24, 15.362], [2.501, 5.216, 15.729], [5.376, 5.305, 18.344], [9.235, 4.159, 13.624], [5.342, 6.022, 16.313], [6.321, 5.02, 13.396], [7.441, 8.888, 17.941], [1.616, 4.695, 13.032], [7.15, 5.673, 11.945], [7.834, 7.877, 13.339], [4.03, 2.814, 12.922], [7.108, 6.198, 15.98]]}, "structure_after_r2SCAN": {"cell_angstrom": [10.5, 10.5, 29.0], "elements": "O O O O O O Si Si Si O O O Si O Si Si Si Si O O O O O Si O O O Si O O Si O O O Si O O O Si O O Si O O O O O Si Si O Si O O O O O Si O O Si O Si O Si Si Si O O Si O O O O Hf Hf O Hf Hf O O Hf O O O Hf O O O O O O O Hf O Hf O O O O O Hf Hf O O O Hf Hf Hf O Hf O Hf O O O Hf O Hf O O O O O Hf O O O O O Hf O O Hf O Hf O O O Hf O O Hf Hf O O Al O Lu O O O O O O Lu Lu O Al O O O Lu Al Al", "tags": "11001100000011010001100001110101101101101100000100001011100001010101011112222112122221212122212121222122211211112112121221211112221211111111221211111111111111111111", "positions_angstrom": [[1.081, 6.429, 11.311], [3.283, 5.247, 10.729], [2.245, 6.961, 6.099], [9.739, 0.756, 5.312], [1.713, 0.898, 11.176], [5.744, 10.332, 10.723], [4.377, 3.445, 6.88], [8.325, 4.834, 6.66], [2.793, 5.748, 7.027], [3.972, 4.904, 6.248], [1.731, 2.239, 8.95], [9.006, 8.667, 5.64], [4.049, 9.043, 16.137], [4.195, 9.25, 12.686], [6.05, 4.673, 8.888], [9.792, 0.043, 14.039], [5.438, 9.182, 6.716], [8.047, 7.608, 6.437], [8.058, 1.578, 7.083], [3.669, 2.486, 11.159], [3.743, 7.806, 10.576], [2.16, 9.079, 7.849], [0.265, 2.458, 6.889], [9.608, 6.411, 8.671], [4.755, 3.789, 8.44], [6.98, 3.8, 9.871], [3.119, 6.733, 12.865], [0.889, 10.055, 11.405], [3.973, 8.956, 6.041], [9.351, 8.038, 11.809], [6.451, 1.424, 6.96], [10.335, 0.039, 12.564], [5.413, 9.918, 15.872], [10.213, 9.863, 7.519], [9.987, 6.588, 11.603], [9.656, 5.878, 13.042], [1.187, 9.284, 5.442], [5.544, 6.037, 9.591], [5.453, 10.173, 12.276], [9.506, 5.06, 7.773], [9.366, 6.013, 10.194], [2.263, 5.566, 11.94], [5.422, 9.258, 8.359], [1.712, 4.614, 7.499], [3.032, 2.526, 6.766], [6.487, 8.022, 6.31], [5.645, 2.652, 6.248], [3.978, 6.395, 9.793], [9.346, 2.083, 6.222], [3.34, 6.514, 8.339], [2.411, 8.58, 6.313], [6.914, 4.845, 7.507], [8.928, 1.431, 14.366], [8.411, 7.38, 8.046], [0.441, 9.516, 9.961], [6.701, 9.47, 13.025], [2.714, 1.653, 10.152], [0.404, 7.352, 8.442], [8.251, 6.157, 5.723], [1.647, 2.975, 7.521], [6.047, 0.08, 6.157], [3.185, 8.2, 12.042], [5.942, 1.275, 8.493], [7.752, 3.992, 11.262], [10.173, 9.781, 5.898], [5.148, 0.092, 9.244], [8.738, 3.546, 5.739], [3.605, 0.508, 9.398], [0.667, 8.96, 8.463], [9.295, 3.594, 11.4], [1.754, 8.896, 12.134], [5.335, 1.092, 13.102], [10.62, 0.681, 18.028], [2.34, 3.558, 21.958], [9.337, 3.552, 21.964], [0.588, -0.583, 21.666], [0.593, 6.142, 23.059], [7.632, 7.118, 19.416], [5.961, 8.7, 19.76], [7.591, 4.668, 21.679], [9.062, 8.818, 16.355], [7.591, -0.582, 21.673], [5.842, 4.998, 23.49], [0.572, 2.139, 21.475], [4.089, 0.889, 23.059], [9.329, 8.481, 19.879], [2.338, -0.251, 23.476], [3.962, 3.195, 17.709], [5.837, 2.186, 23.443], [2.221, 8.374, 19.542], [2.348, 7.442, 23.422], [4.107, 7.391, 21.47], [0.584, 0.89, 23.058], [8.292, 7.178, 15.496], [4.098, 6.144, 23.058], [0.741, 3.122, 17.6], [9.344, 7.439, 23.436], [7.121, 3.146, 12.561], [2.344, 5.002, 23.482], [2.332, 2.189, 23.425], [5.844, 8.804, 21.954], [0.32, 7.246, 19.361], [9.34, -0.256, 23.484], [4.093, -0.582, 21.664], [5.848, 7.44, 23.434], [10.034, 1.85, 16.289], [6.284, 9.79, 17.826], [5.843, 3.553, 21.967], [4.536, 8.539, 17.663], [4.172, 2.065, 19.365], [2.415, 0.751, 19.273], [4.261, 5.935, 14.659], [5.835, -0.256, 23.482], [10.595, -0.105, 15.472], [4.745, 4.182, 13.481], [7.587, 0.89, 23.066], [8.667, 2.964, 17.037], [9.339, 8.803, 21.957], [2.301, 3.379, 19.77], [9.346, 4.996, 23.488], [4.097, 2.14, 21.478], [9.254, 5.947, 19.639], [4.095, 4.666, 21.674], [1.64, 9.843, 18.023], [3.551, 5.847, 18.417], [5.626, 3.351, 19.854], [5.847, 6.196, 19.543], [9.331, 2.187, 23.442], [7.585, 2.137, 21.481], [2.342, 8.808, 21.95], [7.871, -0.004, 16.63], [0.59, 4.665, 21.673], [4.269, 7.439, 19.364], [5.457, 0.787, 18.666], [0.773, 2.082, 19.418], [9.605, 3.265, 19.766], [10.718, 8.385, 17.597], [6.035, 6.424, 13.928], [2.377, 4.466, 17.585], [7.702, 5.442, 17.649], [0.587, 7.389, 21.473], [7.596, 6.144, 23.065], [9.465, 4.433, 18.19], [7.597, 7.388, 21.476], [3.006, 2.182, 14.086], [2.018, 3.508, 14.406], [0.702, 5.641, 18.093], [6.913, 0.434, 14.556], [7.654, 4.526, 14.714], [8.719, 9.352, 14.345], [2.767, 9.965, 16.468], [0.39, 3.097, 14.955], [3.729, 7.776, 15.261], [2.671, 4.734, 15.618], [5.608, 4.632, 18.164], [9.34, 3.785, 13.478], [5.488, 5.588, 16.244], [6.467, 4.672, 13.312], [7.695, 8.265, 17.789], [1.792, 4.434, 12.937], [7.287, 5.47, 11.916], [7.88, 7.501, 13.209], [4.17, 2.509, 12.855], [7.242, 5.787, 15.857]]}, "run_times": ["melt and quench of 2 cells with the learned potential PET-MAD, 64 runs (164 atoms): 1,995 to 9,779 s each on 4 vCPUs (AMD EPYC, Intel Xeon).", "r²SCAN relaxation, 128 runs (164 atoms): 112 to 1,323 s each on 16 vCPUs (AMD EPYC, Intel Xeon).", "HSE06 single point, 4 runs (164 atoms): 465 to 847 s each on 16 vCPUs (AMD EPYC, Intel Xeon)."]}